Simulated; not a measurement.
{"formula": "Ba2Se", "space_group": "P-3m1", "property": "optical response and colour of a metal", "method": {"name": "r²SCAN+rVV10", "program": "dft", "known_error": "In our tests on 21 metals, its reflectance near 633 nm missed the measured one by 4 percentage points in the median, but by 19 to 28 in copper, TiN and AuAl₂, and in an earlier test by 38 in VN."}, "notes": ["The spectrum is that of independent particles, without local fields or spin–orbit coupling. The free electrons' damping isn't calculated, but taken as 0.1 eV. The transitions between bands are smeared by 0.1 eV, and their lifetimes, which would smooth peaks and dips, are left out.", "A reflectance is a flat surface's at normal incidence, and the colour is that of its mirror reflection in daylight. They and ε are means over polarisations. The film is free-standing and has that mean ε, and the sunlight is AM1.5G. The sphere is far smaller than the wavelength, and a value for a range is a mean over photon energy. The dip is the lowest clear local minimum from 390 to 750 nm, and its place is only rough.", "The lowest plasmon is taken as the first energy at which ε₁ rises through zero with an ε₂ under 2, or under 5 if that zero is sharp. The strongest peak of energy loss can lie far higher. Over 8 eV ε₁ often grazes zero, so the plasmon can be many eV wide, and another zero could have counted. Its energy hasn't been tested against measurement.", "The remaining notes are on the crystal's structure and ground state.", "r²SCAN+rVV10 can give a metal moments that are too large, or that the real one lacks, and can choose the wrong order."], "caution": "The crystal's structure or ground state is in some doubt; see the notes after the results.", "values": {"unscreened_plasma_energy_of_free_electrons_eV": 1.13, "least_unscreened_plasma_energy_over_polarisations_eV": 0.92, "polarisation_of_plasmon_and_onset": "across c", "lowest_plasmon_eV": 8.4, "interband_onset_eV": null, "reflectance_percent": {"450 nm": 15, "550 nm": 11, "633 nm": 11, "650 nm": 10}, "permittivity_at_633_nm": {"ε1": 2.4, "ε2": 1.9}, "dip_in_reflectance": {"wavelength_nm": 660, "reflectance_percent": 10}, "interband_ε2": {"0.5 eV": 25, "0.75 eV": 7.9, "1 eV": 5.4, "1.25 eV": 5.9, "1.5 eV": 3.7, "2 eV": 1.8, "3 eV": 2.3, "5 eV": 4.6}, "colour_CIELAB": {"L*": 40, "a*": 3, "b*": -8, "C*": 9}, "sunlight_absorbed_by_an_opaque_piece_percent": 78, "daylight_through_a_10_nm_film_percent": 82, "width_of_hyperbolic_range_eV": 0.0, "absorption_of_a_small_sphere_in_water_um2_per_um3": {"400 to 700 nm": 10, "700 to 1350 nm": 15}, "mean_interband_ε2_from_800_to_2500_nm": 7.9}, "structure": {"cell": {"a": 4.624, "c": 7.82}, "sites": [["Ba", "2d", "1/3", "2/3", 0.2448], ["Se", "1a", 0, 0, 0]], "relaxed_in": "r²SCAN+rVV10", "starting_structure": "a calculated one from the Alexandria database"}, "ground_state": {"method": "r²SCAN+rVV10", "program": "dft", "energy_above_hull_meV_per_atom": 85, "magnetic_order": "ferrimagnetic"}, "notes_on_the_results": {"notes": ["The free electrons' plasma energy is 1.13 eV (1.2 across c and 0.9 along c). The plasmon is given for light polarised across c, where the crystal conducts best. That polarisation's ε₁ first rises through zero at 0.28 eV, but with an ε₂ of 26 that is too damped to count as a plasmon. The lowest zero that is sharp, or has little loss, is the plasmon at 8.40 eV. By axis, the lowest plasmons are: none under 8 eV (a zero at 0.28 eV is too damped) across c and 7.91 eV (a zero at 0.16 eV is too damped) along c.", "Up to 8 eV, the mean ε₂ of the transitions between bands has local peaks of 25 at 0.4 eV, 5.5 at 4.4 eV and 4.1 at 6.4 eV. For light polarised across c, the ε₂ of the transitions between bands is already over 1 at 0.3 eV, the lowest energy that is looked at, so no onset is given. A clear window, in which it stays under 1 just above the plasmon, is looked for only where the plasmon lies under 5 eV.", "At 633 nm, depending on the polarisation, it reflects 9% across c and 14% along c, a contrast of 5 points.", "Between 0.5 and 5 eV, a small sphere of it in water absorbs with its most prominent peak at 1.44 eV, where its cross-section for each volume is 20 μm² per μm³ and ε is −0.04 + 3.3i for the polarisation that absorbs most. By 5 eV that cross-section has risen further, to 51. The sphere's plasmon needs ε₁ near −3.5 and a small ε₂.", "From 7.37 eV to 7.91 eV, ε₁ is negative for one polarisation and positive for another, and that is the widest of several such stretches. But to count as hyperbolic it has to be larger in size than ε₂ in both, and no such range is 0.05 eV wide. Within that stretch it comes nearest at 7.48 eV, where ε is 0.14 + 2.2i across c and −0.65 + 2.4i along c.", "These are the figures of the magnetic order that is given, and can change much with that order. The plasma energy and colour can be far off if the moments are false. Local fields would change ε most for light polarised perpendicular to its layers. Its magnetic order, with its orbitals, has less symmetry than the structure, and so adds to any difference between polarisations. Domains, or warmth, would average that part out.", "The remaining notes are on the crystal's structure and ground state.", "In its magnetic order, a distortion shifts atoms by up to 0.03 Å, which is averaged out in the structure that is given."]}, "run_times": {"this_property": ["r²SCAN+rVV10 single point with independent-particle optics (3 atoms, 1,944 k-points, 67 bands, k·p interpolation between the k-points, spin-polarised): 32 s on 16 vCPUs (AMD EPYC)."]}}